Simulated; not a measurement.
{"formula": "MgPt2Au", "space_group": "I4/mmm", "property": "plasma frequency and Fermi velocity", "method": {"name": "r²SCAN", "program": "The DFT code and BoltzTraP2 26.3.1", "known_error": "In our tests on 28 metals, its plasma frequencies missed the measured ones by 13% in the median and were mostly too high, most of all in the magnets Fe and FeSn, at 1.7 and 2.6 times the measured."}, "notes": ["BoltzTraP2 interpolated the bands from 278 irreducible k-points. The sums over the Fermi surface are at 300 K, without spin–orbit coupling. The plasma frequency is Drude's, unscreened. All electrons are taken to have one mean free path λ, which isn't calculated. Correlations that make electrons heavier are left out."], "values": {"plasma_frequency_eV": 5.86, "rms_fermi_velocity_1e5_m_per_s": 7.36, "resistivity_times_mean_free_path_1e-16_ohm_m2": 11.0, "lowest_plasma_frequency_eV": 5.85, "highest_plasma_frequency_eV": 5.87, "resistivity_times_mean_free_path_along_best_axis_1e-16_ohm_m2": 10.9, "resistivity_times_mean_free_path_along_worst_axis_1e-16_ohm_m2": 11.1}, "structure": {"cell": {"a": 3.993, "c": 8.006}, "sites": [["Mg", "2a", 0, 0, 0], ["Pt", "4d", 0, 0.5, 0.25], ["Au", "2b", 0, 0, 0.5]], "relaxed_in": "r²SCAN", "starting_structure": "a calculated one from the Alexandria database"}, "ground_state": {"method": "r²SCAN", "program": "dft", "energy_above_hull_meV_per_atom": 77, "magnetic_order": "none"}, "notes_on_the_results": {"notes": ["The plasma frequency is 5.85 eV in the ab plane and 5.87 along c, with a root mean square of 5.86. On their own k-mesh, these sums have 0.39 states per eV and atom at the Fermi level.", "The resistivity times λ is 10.9 × 10⁻¹⁶ Ω m² in the ab plane and 11.1 along c, with a harmonic mean of 11.0."]}, "run_times": {"this_property": ["r²SCAN single point with band energies, 3 runs (4 atoms, 800 k-points): from 13 s (bands at 105 k-points) to 21 s (bands at 320 k-points) on 4 vCPUs (Intel Xeon), summing to 52 s.", "BoltzTraP2, band interpolation and Boltzmann transport, 2 runs (4 atoms, 4 bands): 8 s (105 irreducible k-points) and 9 s (278 irreducible k-points) on 4 vCPUs (AMD EPYC).", "Together these used 4.6 vCPU-minutes."]}}